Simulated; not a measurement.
{"formula": "ScAl3C3", "space_group": "P6_3/mmc", "property": "point defect", "of": {"defect": "interstitial H"}, "method": {"name": "DD-RSH-CAM supercell at one k-point, with the atoms held where r²SCAN left them after a search in PBEsol, and corrected for its size", "program": "VASP 6.6.1, with our DFT code for the band gap and the permittivities, and pydefect 0.10.1 for the correction", "known_error": "Hydrogen's levels were 0.13 eV from measured ones on average in eight semiconductors."}, "notes": ["Only its likeliest places were calculated, so a lower one may have been missed. Only the nearest neighbours are listed, so longer bonds may be left out.", "A shallow level's depth isn't the hybrid's own, since the model takes its mass and permittivity from the study in r²SCAN.", "The remaining notes are on the crystal's structure and ground state.", "In an intermetallic compound, boride, carbide or silicide of a transition metal, the gap in r²SCAN can be too wide as well as too narrow."], "values": {"host_band_gap_eV": 0.77, "stable_charges": [1, 0], "transition_levels": [{"charges": "+1/0", "above_valence_band_eV": 0.77, "below_conduction_band_eV": 0.0, "kind": "shallow donor"}]}, "structure": {"cell": {"a": 3.346, "c": 16.722}, "sites": [["Sc", "2a", 0, 0, 0], ["Al", "2c", "1/3", "2/3", 0.25], ["Al", "4f", "1/3", "2/3", 0.6295], ["C", "2d", "1/3", "2/3", 0.75], ["C", "4f", "1/3", "2/3", 0.0869]], "relaxed_in": "r²SCAN", "starting_structure": "a measured one from the Crystallography Open Database"}, "ground_state": {"method": "r²SCAN", "program": "our DFT code", "energy_above_hull_meV_per_atom": 0, "magnetic_order": "none"}, "notes_on_the_results": {"notes": ["Charges from +1 to −1 were calculated, in a supercell of 126 atoms whose images lie 10.0 Å apart. There, at one mean-value k-point, away from Γ, VASP relaxed twelve defect structures with PBEsol, and then, with r²SCAN, the best at each charge that the defect held. A relaxation stops, often at its first step in the second functional, once it is predicted to gain under 4 meV more in the first or 8 meV in the second, and that gain is counted. One that runs out of steps may have up to 50 meV left. The size correction (after Kumagai and Oba) uses a static permittivity of 22 to over 200 by axis.", "VASP then ran DD-RSH-CAM on two of the defect's structures and on the perfect cell, with the atoms held. Those are the states that were stable in r²SCAN or might become so, and the hybrid hasn't tested any other charge. The valence-band top is the perfect cell's highest level, moved by r²SCAN's step from its k-point to the true top, and the gap of 0.8 eV is DD-RSH-CAM's by our DFT code. DD-RSH-CAM's share of exact exchange falls from 100% at short range to 10% at long range, which is the inverse of the crystal's electronic permittivity, and is half way between at 0.4 Å.", "As the Fermi level rises through the gap, the defect's charge goes from +1 to 0. (+1/0) is shallow: no deeper state of its electron was found, and a hydrogen-like model with a calculated band mass of 0.39 free-electron masses binds it by under 0.01 eV. No negative state was found to be stable in the gap.", "Counting from the valence-band top, the study from r²SCAN's energies, in HSE06's gap of 0.7 eV, has (+1/0) shallow, under 0.01 eV from the conduction-band bottom by a hydrogen-like model.", "At a charge of +1, it has 1 C at 1.11 Å."]}, "run_times": {"this_property": ["Our DFT code, r²SCAN DFPT permittivity and Born charges with their ground state (14 atoms, 128 k-points, 363-point k-mesh for the density and further k-points of its own for the field's response): 24 s on 16 vCPUs (AMD EPYC).", "Our DFT code, RPA@r²SCAN dielectric matrix at one q-point with its ground state (14 atoms, 9 k-points, 676 empty bands, 150 eV screening cutoff): 9 s on 16 vCPUs (AMD EPYC).", "Our DFT code, DD-RSH-CAM single point (14 atoms, 128 k-points): 32 s on 16 vCPUs (AMD EPYC).", "Our DFT code, r²SCAN single point (14 atoms, 98 k-points): 6 s on 4 vCPUs (AMD EPYC).", "Our DFT code, HSE06 single point (14 atoms, 128 k-points): 22 s on 16 vCPUs (AMD EPYC).", "Our DFT code, r²SCAN single point with band energies (14 atoms, 162 k-points, bands at 4 k-points): 6 s on 4 vCPUs (AMD EPYC).", "Our DFT code, r²SCAN DFPT Γ-point phonons, permittivity and Born charges with their ground state (14 atoms, 128 k-points, 363-point k-mesh for the density and further k-points of its own for the field's response): 25 s on 16 vCPUs (AMD EPYC).", "Our DFT code, r²SCAN DFPT Γ-point phonons with their ground state (14 atoms, 507 k-points): 32 s on 16 vCPUs (AMD EPYC).", "pydefect, finite-size charge corrections, 14 runs: 3 to 7 s each on 4 vCPUs (AMD EPYC), summing to 70 s.", "Its runs, timed or not, include those on the perfect crystal, and the semilocal search for the defect's structures."]}}